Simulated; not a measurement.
{"formula": "BaCuBi3", "space_group": "Pmn2_1", "property": "plasma frequency and Fermi velocity", "method": {"name": "r²SCAN+rVV10", "program": "The DFT code and BoltzTraP2 26.3.1", "known_error": "In our tests on 28 metals, its plasma frequencies missed the measured ones by 13% in the median and were mostly too high, most of all in the magnets Fe and FeSn, at 1.7 and 2.6 times the measured."}, "notes": ["BoltzTraP2 interpolated the bands from 791 irreducible k-points. The sums over the Fermi surface are at 300 K, without spin–orbit coupling. The plasma frequency is Drude's, unscreened. All electrons are taken to have one mean free path λ, which isn't calculated. Correlations that make electrons heavier are left out."], "structure": {"cell": {"a": 6.992, "b": 6.537, "c": 6.621}, "sites": [["Ba", "2a", 0, 0.1582, 0], ["Cu", "2a", 0, 0.6202, 0.2714], ["Bi", "2a", 0, 0.901, 0.5547], ["Bi", "4b", 0.2424, 0.3381, 0.4595]], "relaxed_in": "r²SCAN+rVV10", "starting_structure": "a calculated one from the Alexandria database"}, "values": {"plasma_frequency_eV": 3.82, "rms_fermi_velocity_1e5_m_per_s": 5.86, "resistivity_times_mean_free_path_1e-16_ohm_m2": 20.9, "lowest_plasma_frequency_eV": 3.4, "highest_plasma_frequency_eV": 4.42, "resistivity_times_mean_free_path_along_best_axis_1e-16_ohm_m2": 16.6, "resistivity_times_mean_free_path_along_worst_axis_1e-16_ohm_m2": 24.3}, "ground_state": {"method": "r²SCAN+rVV10", "program": "dft", "energy_above_hull_meV_per_atom": 131, "magnetic_order": "none"}, "notes_on_the_results": {"notes": ["The plasma frequency is 4.42 eV along a, 3.55 along c and 3.40 along b, with a root mean square of 3.82. On their own k-mesh, these sums have 0.49 states per eV and atom at the Fermi level.", "The resistivity times λ is 16.6 × 10⁻¹⁶ Ω m² along a, 23.7 along c and 24.3 along b, with a harmonic mean of 20.9."]}, "run_times": {"this_property": ["r²SCAN+rVV10 single point with band energies, 7 runs (10 atoms, 150 k-points): from 10 s (bands at 54 k-points) to 82 s (bands at 791 k-points) on 16 vCPUs, summing to 5.2 min.", "BoltzTraP2, band interpolation and Boltzmann transport, 4 runs (10 atoms, 6 bands): from 5 s (54 irreducible k-points) to 8 s (791 irreducible k-points) on 4 vCPUs (Intel Xeon), summing to 24 s.", "Together these used 85 vCPU-minutes."]}}